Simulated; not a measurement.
{"formula": "V2O5", "space_group": "Pmmn", "property": "an insulator's quasiparticle gap, with spin–orbit coupling", "method": {"name": "G₀W₀ with spin–orbit coupling, starting from the crystal as relaxed in r²SCAN+rVV10", "program": "dft", "run_in": "G₀W₀ from r²SCAN", "as_run": ["G₀W₀ from r²SCAN, by the DFT code, on the structure that r²SCAN+rVV10 relaxed in the DFT code, with the screening's full dependence on frequency and without phonons."], "in_general": "One step of many-body perturbation theory corrects the band edges, usually r²SCAN's. With elements beyond Ni, each then moves as spin–orbit coupling moves it in r²SCAN. Excitons and phonons are left out. On 23 heavy-atom crystals it missed measured gaps by 0.2 eV on average and 0.9 at worst, mostly too wide. Beyond those, CsF's was 0.8 too narrow. Those tests extrapolated the basis, where this calculation takes the DFT code's correction for it, and their errors needn't hold where compact d or f levels form a band edge. The DFT code calculates the quasiparticle levels, and r²SCAN's with and without the coupling. Our own scripts extrapolate the first in k-points, apply the DFT code's correction for the incomplete basis, interpolate them onto the crystal's denser bands, and add the coupling's effect.", "caveats": ["No parameter was fitted to measurement, but r²SCAN is G₀W₀'s usual start here because it came nearest to measured gaps in tests, which may have included this crystal."]}, "caution": "Some of these results are doubtful; see the notes after them.", "structure": {"origin_choice": 2, "cell": {"a": 3.535, "b": 11.564, "c": 4.222}, "sites": [["V", "4e", 0.25, 0.1018, 0.1118], ["O", "2a", 0.25, 0.25, 1.0064], ["O", "4e", 0.25, 0.1032, 0.4852], ["O", "4e", 0.25, 0.5687, 0.9962]], "relaxed_in": "r²SCAN+rVV10", "starting_structure": "a measured one from the Crystallography Open Database"}, "values": {"band_gap_by_G₀W₀_in_eV": 3.1, "least_direct_gap_by_G₀W₀_in_eV": 3.45, "excess_of_the_least_direct_gap_over_the_band_gap_by_G₀W₀_in_eV": 0.35}, "notes_on_the_results": {"notes": ["G₀W₀ from r²SCAN, by the DFT code, on the structure that r²SCAN+rVV10 relaxed in the DFT code, with the screening's full dependence on frequency and without phonons.", "Band gap by G₀W₀: 3.10 eV, indirect, from the zone-boundary point k = (0.5, 0, 0.5) to Γ. The least direct gap is 3.45 eV, at the zone-boundary point k = (0, 0, 0.5). Here k is in the reciprocal axes of the conventional cell. No atom is heavy enough for spin–orbit coupling to matter, so it wasn't calculated.", "In r²SCAN without rVV10, G₀W₀'s two edge states lie 2.06 eV apart. With bare exact exchange in place of r²SCAN's exchange and correlation they would lie 14.5 eV apart, so screening takes back 11.4 eV. The quasiparticles' weights Z are 0.71 at the top and 0.71 at the bottom.", "Convergence: 36 k-points, with the screening and the empty bands cut off at 100 eV, give an unconverged 3.37 eV between the final edge states. Extrapolating the mesh, from 16 and 36 points, changes that by −0.02 eV. The DFT code's own correction for the incomplete basis, taken from two further runs on that finer mesh, one without it and one with it and with the program's own choice of bands and screening cutoff, changes those states' separation by −0.24 eV. The numerical error is about ±0.25 eV, mostly from the basis. That error's share from the basis isn't measured for this crystal, but is taken as 40% of the correction, and at least 0.25 eV.", "The compact d levels of V converge very slowly with the basis in GW, so where they form a band edge, the gap rests on the DFT code's correction for that basis, and may be off by a few tenths of an eV. But its accuracy isn't established for V, where the error may be larger."], "on_the_method": {"caveats": ["The compact d levels of V converge very slowly with the basis in GW, so where they form a band edge, the gap rests on the DFT code's correction for that basis, and may be off by a few tenths of an eV. But its accuracy isn't established for V, where the error may be larger.", "The numerical error is about ±0.25 eV, mostly from the basis. That error's share from the basis isn't measured for this crystal, but is taken as 40% of the correction, and at least 0.25 eV."], "uncertainty_of_the_calculation": {"band gap": "0.25 eV"}}}, "run_times": {"this_calculation": ["G₀W₀@r²SCAN quasiparticle energies with their ground state, 2 runs (14 atoms, 448 bands, 100 eV screening cutoff): 29 s (16 k-points) and 72 s (36 k-points) on 4 vCPUs (AMD EPYC).", "G₀W₀@r²SCAN quasiparticle energies without the basis correction, with their ground state (14 atoms, 36 k-points, 448 bands, 100 eV screening cutoff): 3.1 min on 4 vCPUs (Intel Xeon).", "G₀W₀@r²SCAN quasiparticle energies with the basis correction, with their ground state (14 atoms, 36 k-points, 327 bands, 101 eV screening cutoff): 3.3 min on 4 vCPUs (Intel Xeon).", "r²SCAN+rVV10 single point with band energies (14 atoms, 48 k-points, bands at 16 k-points): 8 s on 4 vCPUs (AMD EPYC).", "Together these used 33 vCPU-minutes."]}}